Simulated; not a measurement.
{"formula": "KAgHF6", "space_group": "P1", "property": "effective masses", "method": {"name": "r²SCAN without spin–orbit coupling or phonons, as the bare bands' conductivity masses, averaged over each edge's carriers at 300 K", "program": "The DFT code and BoltzTraP2 26.3.1"}, "notes": ["A carrier's mass is the harmonic mean over directions.", "The distance to the next band is the least at one k-point, among the states within 0.1 eV of the edge.", "The moments are held in their order, which a real crystal may have lost at 300 K. Another order, even of nearly the same energy, can halve or double a heavy mass.", "Values are capped at 50 mₑ. A heavier mass is only rough, and the interpolation's noise can make it far too light.", "The remaining notes are on the crystal's structure and ground state.", "r²SCAN can choose the wrong magnetic order, or give one to a crystal that really has none."], "caution": "Some of these results are doubtful; see the notes after them.", "values": {"electron_mass_mₑ": 49, "electron_masses_by_direction_mₑ": {"along c": 18, "at 2° from the normal to the bc plane": "over 50", "at 5° from the normal to the ac plane": "over 50"}, "electron_density_of_states_mass_mₑ": 21, "effective_density_of_conduction_states_at_300_K_per_cm3": 2.4e+21, "distance_to_the_next_conduction_band_of_its_spin_eV": 0.72, "hole_mass_mₑ": "over 50", "hole_masses_by_direction_mₑ": {"at 2° from c": 22, "at 8° from the normal to the bc plane": "over 50", "at 6° from the normal to the ac plane": "over 50"}, "hole_density_of_states_mass_mₑ": 21, "effective_density_of_valence_states_at_300_K_per_cm3": 2.5e+21, "distance_to_the_next_valence_band_of_its_spin_eV": 0.13}, "structure": {"cell": {"a": 4.962, "b": 5.368, "c": 5.527, "alpha": 82.79, "beta": 63.32, "gamma": 84.79}, "sites": [["K", "1a", 0, 0, 0], ["Ag", "1a", 0.4349, 0.4501, 0.3784], ["H", "1a", 0.4496, 0.4703, 0.864], ["F", "1a", 0.0235, 0.3766, 0.6048], ["F", "1a", 0.3338, 0.7755, 0.2491], ["F", "1a", 0.4376, 0.6123, 0.7216], ["F", "1a", 0.446, 0.2939, 0.0427], ["F", "1a", 0.543, 0.1281, 0.5102], ["F", "1a", 0.8521, 0.515, 0.154]], "relaxed_in": "r²SCAN", "starting_structure": "a calculated one from the Alexandria database"}, "ground_state": {"method": "r²SCAN", "program": "dft", "energy_above_hull_meV_per_atom": 46, "magnetic_order": "antiferromagnetic"}, "notes_on_the_results": {"notes": ["Electrons: 17.8 mₑ along c, 260 at 2° from the normal to the bc plane and 820 at 5° from the normal to the ac plane, with a harmonic mean of 48.9. Their density-of-states mass, with all bands and valleys, is 20.7 mₑ. At the edge's own wavevector, the next band of its spin lies 0.78 eV higher. Among the states within 0.1 eV of the edge, that vertical distance falls to about 0.72 eV.", "Holes: 22.2 mₑ at 2° from c, 99 at 8° from the normal to the bc plane and 260 at 6° from the normal to the ac plane, with a harmonic mean of 51. Their density-of-states mass, with all bands and valleys, is 21.4 mₑ. At the edge's own wavevector, the next band of its spin lies 0.32 eV lower. Among the states within 0.1 eV of the edge, that vertical distance falls to about 0.13 eV.", "The gap of these bands, 1.09 eV, is well under HSE06's, 2.53, so their edges may be other states than the real ones, or have other shapes.", "The magnetic cell is twice as large as the crystal's primitive cell. That folds the bands, so the next band can be the same one, brought from another wavevector.", "The remaining notes are on the crystal's structure and ground state.", "Without a U, the gap in r²SCAN of a compound with moments on an open d shell can be several times too narrow."], "on_the_method": {"known_error": "We have no test on magnets or on bands as narrow as its electrons' and holes', whose masses depend strongly on the functional, and whose real carriers often hop as small polarons."}}, "run_times": {"this_property": ["r²SCAN single point with band energies, 4 runs (18 atoms, 168 k-points, spin-polarised): from 55 s (bands at 122 k-points) to 2.2 min (bands at 320 k-points) on 16 vCPUs (Intel Xeon), summing to 6.3 min.", "BoltzTraP2, band interpolation and Boltzmann transport (18 atoms, 12 bands, 295 irreducible k-points): 6 s on 4 vCPUs (AMD EPYC).", "Together these used 1.7 vCPU-hours."]}}